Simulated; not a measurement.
{"formula": "Ba4In2Te2Se5", "space_group": "P4/mbm", "property": "point defect", "of": {"defect": "Te vacancy"}, "method": {"name": "r²SCAN+rVV10 supercell at one k-point, searched from several starting structures in PBEsol, corrected for its size, and set against HSE06's band edges", "program": "VASP 6.6.1, with our DFT code for the band edges and the permittivity, and pydefect 0.10.1 for the correction", "known_error": "Seven anion vacancies' levels were 0.6 eV from measured ones on average; formation energies were 0.5 eV off for Schottky and Frenkel pairs, nearly all in halides, and a like calculation of neutral oxygen vacancies was 0.8 eV off."}, "notes": ["Charges from +2 to −2 were calculated, in a supercell of 52 atoms whose images lie 12.2 Å apart. There, at one mean-value k-point, away from Γ, VASP relaxed 14 defect structures with PBEsol, and then, with r²SCAN+rVV10, the best at each charge that the defect held. A relaxation stops, often at its first step in the second functional, once it is predicted to gain under 4 meV more in the first or 8 meV in the second, and that gain is counted. One that runs out of steps may have up to 50 meV left. The size correction (after Kumagai and Oba) uses a static permittivity of 13.3 to 14.2 by axis.", "The remaining notes are on the crystal's structure and ground state.", "The gap in r²SCAN+rVV10 is typically 20 to 30% too narrow, by our tests.", "With spin–orbit coupling a gap in r²SCAN+rVV10 is usually too narrow, so it needn't be nearer the real one than the gap without."], "caution": "Some of these results are doubtful; see the notes after them.", "values": {"host_band_gap_eV": 2.67, "stable_charges": [2, 0, -1, -2], "further_charges_may_be_stable": true, "transition_levels": [{"charges": "+2/0", "above_valence_band_eV": 0.55, "below_conduction_band_eV": 2.12}, {"charges": "0/-1", "above_valence_band_eV": 1.95, "below_conduction_band_eV": 0.72}, {"charges": "-1/-2", "above_valence_band_eV": 2.05, "below_conduction_band_eV": 0.62}], "formation_energy_with_fermi_level_at_valence_band_top_eV": {"+2": 0.08, "+1": 0.73, "0": 1.17, "-1": 3.12, "-2": 5.17}, "formation_energy_with_fermi_level_in_mid_gap_eV": 1.17, "growth_for_these_energies": {"favours_the_defect": "most", "chemical_potentials_from_elements_at_0_K_eV": {"Te": -0.96}, "in_equilibrium_with": ["elemental In", "solid BaSe from the Materials Project", "solid Ba₂In₂Se₅ from the Materials Project"]}, "opposite_growth": {"chemical_potentials_from_elements_at_0_K_eV": {"Te": 0.0}, "in_equilibrium_with": ["elemental Te"], "adds_to_formation_energy_eV": 0.96}, "unpaired_electrons": {"+2": 0, "0": 0, "-1": 1, "-2": 0}, "capture_of_a_carrier": {"charge_before": -1, "captures": "hole", "zero_phonon_line_eV": 1.95, "relaxation_energy_eV": 0.53, "mean_phonon_energy_meV": 14, "huang_rhys_factor": 37.0, "classical_barrier_to_nonradiative_capture_eV": 0.94, "emission_peak_if_radiative_eV": 1.42, "emission_width_at_300_K_eV": 0.4}}, "structure": {"cell": {"a": 8.605, "c": 11.338}, "sites": [["Ba", "4e", 0, 0, 0.2867], ["Ba", "4g", 0.155, 0.655, 0], ["In", "4f", 0, 0.5, 0.345], ["Te", "4h", 0.1815, 0.6815, 0.5], ["Se", "2a", 0, 0, 0], ["Se", "8k", 0.3408, 0.8408, 0.1977]], "relaxed_in": "r²SCAN+rVV10", "starting_structure": "a calculated one from the Materials Project"}, "ground_state": {"method": "r²SCAN+rVV10", "program": "our DFT code", "energy_above_hull_meV_per_atom": 0, "magnetic_order": "none"}, "notes_on_the_results": {"notes": ["Aligned by the mean electrostatic potential, HSE06's valence-band top lies 0.30 eV below r²SCAN+rVV10's, and its conduction-band bottom 0.19 eV above r²SCAN+rVV10's, whose gap is 2.17 eV with the supercell's settings. These values leave out spin–orbit coupling, which narrows the ground state's gap by 0.14 eV. Unless it is said below, a deep level stays put while those edges move, so its depth changes by that edge's shift.", "The level (+2/0) takes more than one electron at once (negative U), and there the charge +1 lies 0.11 eV higher.", "At a charge of +2, one In atom nearby moves 1.2 Å away from the site, and then has 3 Se at 2.50 to 3.03 Å and 1 Te at 2.69 Å, while one other In atom moves 1.1 Å away from the site. At a charge of 0, its 2 nearest In (at first 2.82 Å away) move about 0.25 Å inwards. At a charge of −1, with one unpaired electron and 50% of the atoms' spin on two In, its 2 nearest In (at first 2.82 Å away) move about 0.45 Å inwards. At a charge of −2, its 2 nearest In (at first 2.82 Å away) move about 0.6 Å inwards.", "At a charge of −1 the defect can capture a hole from the valence-band top, which frees 1.95 eV. The atoms then move, by 6.8 amu^½ Å in mass-weighted distance, and give 0.53 eV to phonons, so the emission peaks at 1.42 eV. Of that relaxation, 0.14 eV is the correction for the cell's size, mostly for the ions' polarisation beyond it. The motion and its forces are only those within the cell. By the forces that set off that motion, the phonons' mean energy is 14 meV, and so the Huang–Rhys factor is 37. That makes the band 0.21 eV wide at half its height in the cold, and 0.40 eV at 300 K. The two states' parabolas cross 0.94 eV up, which is the classical barrier to capture without light. Any error in HSE06's gap passes into these energies. Stiff modes rule the phonons' mean energy, so the Huang–Rhys factor is a lower bound. In our tests in GaN, this method's emission peaks were 0.15 to 0.9 eV too low.", "With the Fermi level at the valence-band top, Se on Te's site and a distant vacancy of Se together cost 1.7 eV less, so there this vacancy may turn into such a pair.", "With the Fermi level less than 0.08 eV below the conduction-band bottom its energy is below zero, so it would form until it had pushed the Fermi level back.", "The charge −1 is stable by only 0.05 eV, which is within this method's error, so it may not be stable at all. Only the nearest neighbours are listed, so longer bonds may be left out. HSE06 often makes so wide a gap too narrow, by a few tenths of an eV or, in the widest, by over 2 eV, so levels may lie further from one edge or both than is given, and one just inside the true gap may be missed. The edges' error also passes into the formation energies of charged states, and of those with a shallow or localised carrier.", "The remaining notes are on the crystal's structure and ground state.", "The ground state's band edges weren't searched for again with spin–orbit coupling, so its gap with that may be too wide."]}, "run_times": {"this_property": ["Our DFT code, r²SCAN single point, 2 runs (26 atoms): 15 s (18 k-points) and 37 s (54 k-points) on 4 vCPUs (Intel Xeon 6975P-C).", "Our DFT code, r²SCAN single point with band energies, 3 runs (26 atoms, 18 k-points): from 27 s (bands at 4 k-points) to 97 s (bands at 16 k-points) on 4 vCPUs, summing to 2.8 min.", "Our DFT code, r²SCAN single point with band energies (26 atoms, 18 k-points, bands at 25 k-points): 4 s on one H100 GPU.", "Our DFT code, HSE06 single point with band energies (26 atoms, 18 k-points, bands at 3 k-points): 3.9 min on 32 vCPUs (AMD EPYC).", "Our DFT code, r²SCAN single point with band energies (26 atoms, 32 k-points, bands at 4 k-points): 33 s on 4 vCPUs (Intel Xeon 6975P-C).", "Our DFT code, r²SCAN DFPT Γ-point phonons, permittivity and Born charges with their ground state (26 atoms, 36 k-points, further k-points of its own for the field's response): 2.1 min on 16 vCPUs (AMD EPYC).", "pydefect, finite-size charge corrections, 15 runs: 2 to 3 s each on 4 vCPUs, summing to 31 s.", "Its runs, timed or not, include those on the perfect crystal, and any on an element, but not those behind its hull of competing phases."]}}